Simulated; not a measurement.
{"formula": "TlInTe2", "space_group": "I4/mcm", "property": "sound speeds, the Debye temperature, and rough estimates of the thermal conductivity", "method": {"name": "Christoffel's equation for sound, starting from the crystal as relaxed in vdW-DF-cx", "program": "VASP 6.6.1", "run_in": "vdW-DF-cx", "by_quantity": ["Debye temperature, longitudinal speed of sound, transverse speed of sound: vdW-DF-cx, from the elastic constants"], "in_general": "The elastic constants, from strained cells in the ground state's own method, give the speeds and the Debye temperature. Cahill's model gives the conductivity of a glass, and Slack's formula a rough one for the crystal, with no scattering calculated and the anharmonicity guessed from Poisson's ratio. In our test on 51 measured crystals, with r²SCAN's elastic constants, Slack's was typically off by a factor of 2.6, either way. The ground state's own program gives the stresses. Our own scripts fit the elastic constants to them, and apply the published formulas."}, "structure": {"cell": {"a": 8.41, "c": 7.172}, "sites": [["Tl", "4a", 0, 0, 0.25], ["In", "4b", 0, 0.5, 0.25], ["Te", "8h", 0.1855, 0.6855, 0]], "relaxed_in": "vdW-DF-cx", "starting_structure": "a measured one from the Crystallography Open Database"}, "values": {"longitudinal_sound_speed_of_a_polycrystal_in_km/s": 2.57, "shear_sound_speed_of_a_polycrystal_in_km/s": 1.48, "Debye_mean_of_the_sound_speeds_in_km/s": 1.64, "highest_sound_speed_in_any_direction_in_km/s": 2.88, "lowest_sound_speed_in_any_direction_in_km/s": 1.26, "acoustic_impedance_of_a_polycrystal_in_MRayl": 19.3, "Debye_temperature_from_the_elastic_constants_in_K": 154, "least_lattice_thermal_conductivity_at_300_K_by_Cahill's_model_in_W/(m_K)": 0.3, "lattice_thermal_conductivity_at_300_K_by_Slack's_formula_in_W/(m_K)": 2.0}, "notes_on_the_results": {"notes": ["Sound, from the elastic constants by VASP's vdW-DF-cx: in a polycrystal 2.57 km/s lengthwise and 1.48 in shear, from a bulk modulus of 27.5 GPa, a shear modulus of 16.5 GPa and a density of 7.52 g/cm³. Its acoustic impedance is 19.3 MRayl.", "The three waves' speeds in km/s are 2.37, 1.55 and 1.48 along a; 2.88, 1.55 and 1.55 along c. Over all directions they range from 1.26 to 2.88.", "Debye temperature: 154 K, from a mean speed of 1.64 km/s, which is over the single crystal's directions and weights the slowest waves most.", "Cahill's model gives 0.30 W/(m K) at 300 K for the conductivity that its lattice would have as a glass, which is roughly the least that it could have.", "Slack's formula gives 2 W/(m K) at 300 K, for 8 atoms in the primitive cell and a Grüneisen parameter of 1.50, which is only guessed from Poisson's ratio, 0.25. No scattering of phonons was calculated."]}, "run_times": {"this_calculation": ["The learned potential PET-OMat, finite-difference Hessian to precondition DFT's relaxation, 4 runs (8 atoms): 10 s each on 4 vCPUs (AMD EPYC), summing to 40 s.", "VASP, vdW-DF-cx relaxation in a fixed cell for the elastic constants, 4 runs (8 atoms, 10×10×10 k-mesh): from 11 min (3 steps) to 23 min (2 steps) on 16 vCPUs (AMD EPYC), summing to 64 min.", "Together these used 17 vCPU-hours."]}}